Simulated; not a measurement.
{"formula": "GaAlSb2", "space_group": "P-4m2", "property": "point defect", "of": {"defect": "interstitial H"}, "method": {"name": "r²SCAN+rVV10 supercell at one k-point, searched from several starting structures in PBEsol, corrected for its size, and set against HSE06's band edges, with the energies of the states that are stable or nearly so from a larger supercell of 96 atoms", "program": "VASP 6.6.1, with our DFT code for the band edges and the permittivity, and pydefect 0.10.1 for the correction", "known_error": "Hydrogen's levels were 0.07 eV from measured ones on average in eight semiconductors; formation energies were 0.5 eV off for Schottky and Frenkel pairs, nearly all in halides, and a like calculation of neutral oxygen vacancies was 0.8 eV off; those tests had no larger supercell."}, "notes": ["Charges from +1 to −1 were calculated, in a supercell of 48 atoms whose images lie 11.5 Å apart. There, at one mean-value k-point, away from Γ, VASP relaxed 14 defect structures with PBEsol, and then, with r²SCAN+rVV10, the best at each charge that the defect held. A relaxation stops, often at its first step in the second functional, once it is predicted to gain under 4 meV more in the first or 8 meV in the second, and that gain is counted. One that runs out of steps may have up to 50 meV left. The size correction (after Kumagai and Oba) uses a static permittivity of 13.6.", "H₂ is taken as no richer than at 1000 K and 1 bar, and all else is at 0 K.", "Only its likeliest places were calculated, so a lower one may have been missed. Only the nearest neighbours are listed, so longer bonds may be left out.", "The remaining notes are on the crystal's structure and ground state.", "Without spin–orbit coupling, a narrow gap in r²SCAN+rVV10 of a compound of Sb, Te, Hg or Tl can be too wide as well as too narrow.", "With spin–orbit coupling a gap in r²SCAN+rVV10 is usually too narrow, so it needn't be nearer the real one than the gap without."], "caution": "Some of these results are doubtful; see the notes after them.", "structure": {"cell": {"a": 4.338, "c": 6.129}, "sites": [["Ga", "1a", 0, 0, 0], ["Al", "1c", 0.5, 0.5, 0.5], ["Sb", "2g", 0, 0.5, 0.2487]], "relaxed_in": "r²SCAN+rVV10", "starting_structure": "an ordered model of a disordered alloy, made by putting other elements into a structure from the Materials Project or the Crystallography Open Database and relaxing it with the learned potential PET-OMat"}, "values": {"host_band_gap_eV": 1.1, "stable_charges": [1, -1], "transition_levels": [{"charges": "+1/-1", "above_valence_band_eV": 0.41, "below_conduction_band_eV": 0.68}], "formation_energy_with_fermi_level_at_valence_band_top_eV": {"+1": 1.51, "0": 2.27, "-1": 2.34}, "formation_energy_with_fermi_level_in_mid_gap_eV": 1.79, "growth_for_these_energies": {"favours_the_defect": "most", "chemical_potentials_from_elements_at_0_K_eV": {"H": -0.71}, "in_equilibrium_with": ["H₂ gas at 1000 K and 1 bar"]}, "capture_of_a_carrier": {"charge_before": 0, "captures": "hole", "zero_phonon_line_eV": 0.76, "relaxation_energy_eV": 0.27, "mean_phonon_energy_meV": 149, "huang_rhys_factor": null, "classical_barrier_to_nonradiative_capture_eV": 0.22, "emission_peak_if_radiative_eV": 0.48, "emission_width_at_300_K_eV": 0.47}}, "ground_state": {"method": "r²SCAN+rVV10", "program": "our DFT code", "energy_above_hull_meV_per_atom": 4, "magnetic_order": "none"}, "notes_on_the_results": {"notes": ["Aligned by the mean electrostatic potential, HSE06's valence-band top lies 0.17 eV below r²SCAN+rVV10's, and its conduction-band bottom 0.20 eV above r²SCAN+rVV10's, whose gap is 0.73 eV with the supercell's settings. These values leave out spin–orbit coupling, which narrows the ground state's gap by 0.21 eV. Unless it is said below, a deep level stays put while those edges move, so its depth changes by that edge's shift.", "With r²SCAN+rVV10, VASP also relaxed the states that are stable or nearly so in a larger supercell, of 96 atoms whose images lie 15.0 Å apart, and corrected them likewise. That changed their energies by +0.01 eV at +1, 0.00 eV at 0 and −0.05 eV at −1. The results include those changes, while the structures, the relaxation that follows a capture and any other state's energy are the first cell's. Counting from the valence-band top, the first cell alone gave (+1/−1) at 0.45 eV.", "The level (+1/−1) takes more than one electron at once (negative U), and there the charge 0 lies 0.34 eV higher.", "At a charge of +1, it has 1 Sb at 1.74 Å and 1 Ga at 1.79 Å. At a charge of −1, it has 2 Al at 1.81 to 1.86 Å.", "At a charge of 0 the defect can capture a hole from the valence-band top, which frees 0.76 eV. The atoms then move, by 3.2 amu^½ Å in mass-weighted distance, and give 0.27 eV to phonons, so the emission peaks at 0.48 eV. By the forces that set off that motion, the phonons' mean energy is 149 meV, and so the Huang–Rhys factor is 1.8. That makes the band 0.47 eV wide at half its height in the cold, and 0.47 eV at 300 K. The two states' parabolas cross 0.22 eV up, which is the classical barrier to capture without light. Any error in HSE06's gap passes into these energies. This capture is at the level (+1/0), 0.76 eV above the valence-band top and 0.34 eV below the conduction-band bottom. That isn't among the levels above, since the state at a charge of 0 misses being stable by 0.34 eV where it comes nearest. In that state, with one unpaired electron and 66% of the atoms' spin on one Sb and one Ga, it has 1 Ga at 1.60 Å. Stiff modes rule the phonons' mean energy, and far softer ones the atoms' motion, so that Huang–Rhys factor can't be trusted. In our tests in GaN, this method's emission peaks were 0.15 to 0.9 eV too low.", "Another form of this crystal is 1 meV per atom lower, so this one may be unstable to a distortion that this supercell can't hold."]}, "run_times": {"this_property": ["Our DFT code, r²SCAN single point, 2 runs (4 atoms): 5 s (72 k-points) and 13 s (360 k-points) on 4 vCPUs.", "Our DFT code, r²SCAN single point with band energies, 5 runs (4 atoms, 245 k-points): from 7 s (bands at 7 k-points) to 17 s (bands at 100 k-points) on 4 vCPUs, summing to 53 s.", "Our DFT code, HSE06 single point with band energies (4 atoms, 108 k-points, bands at 2 k-points): 31 s on 16 vCPUs (Intel Xeon).", "Our DFT code, r²SCAN DFPT Γ-point phonons, permittivity and Born charges with their ground state (4 atoms, 245 k-points, 1,568-point k-mesh for the density and further k-points of its own for the field's response): 66 s on 16 vCPUs (Intel Xeon).", "pydefect, finite-size charge corrections, 18 runs: 2 to 4 s each on 4 vCPUs, summing to 40 s.", "Its runs, timed or not, include those on the perfect crystal, and any on an element, but not those behind its hull of competing phases."]}}